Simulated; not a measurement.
{"title": "H₂O breaking the Ge–Si back bond of (*Si)₂Ge(OH)₂, with a second H₂O as the proton's relay, on Si₀.₅Ge₀.₅(100)-(2×1), with one H on each dimer atom (after 1 H₂O), at site 3", "sort": "cleavage of a back bond", "process": "chemical etching, by neutral molecules or atoms in a vacuum, with no ions, light or solvent", "equation": "(*Si)₂Ge(OH)₂ + H₂O(g) + H₂O(g) → (*Si)Ge(OH)₃ + *SiH + H₂O(g)", "notation": "A star marks an atom that is bound to the rest of the solid, a dot a dangling bond, and (g) one molecule or atom in the gas.", "surface": "Si₀.₅Ge₀.₅(100)-(2×1), with one H on each dimer atom. On the reacting Ge atom, OH took the place of H. The surface had already been through (*Si)₂(*SiH)Ge(OH) + H₂O(g) → (*Si)₂Ge(OH)₂ + *SiH₂. Each earlier step gave the lowest such product that a search found, whatever its barrier.", "molecules": ["H₂O, water"], "series": [{"series": "A molecule breaks one of a surface atom's bonds (the etchant: H₂O; the surface: Si₀.₅Ge₀.₅(100)-(2×1), with one H on each dimer atom; the site: 3; the bond: to *Si (a back bond); the atom's end groups: (OH)₂; the atom's bonds to the solid: 2; the earlier steps: 1 × H₂O)", "what_changes": "the proton's relay", "here": "H₂O"}, {"series": "A molecule breaks one of a surface atom's bonds (the etchant: H₂O; the proton's relay: H₂O; the atom's end groups: (OH)₂; the atom's bonds to the solid: 2; the earlier steps: 1 × H₂O; the kind of bond: one to the solid)", "what_changes": "the surface and its site, and where an atom has unlike bonds the one that breaks", "here": "Si₀.₅Ge₀.₅(100)-(2×1), with one H on each dimer atom; site 3; (*Si)₂Ge(OH)₂; bond to *Si (a back bond)"}, {"series": "A molecule breaks one of a surface atom's bonds (the etchant: H₂O; the proton's relay: H₂O; the surface: Si₀.₅Ge₀.₅(100)-(2×1), with one H on each dimer atom; the site: 3; the atom's end groups at first: (OH); the kind of bond: one to the solid; the earlier steps' gas: H₂O)", "what_changes": "the number of earlier steps on that atom, and where an atom has unlike bonds the one that breaks", "here": "1, (*Si)₂Ge(OH)₂, bond to *Si (a back bond)"}], "method": {"slab": "The slab was cut from the bulk crystal, with 7 atomic layers and an H-capped back. The lowest 2 layers and their H are held. For this record DFT relaxed all but the 32 held atoms of the slab's 84 (Ge₂₈Si₂₈H₂₆O₂), in a periodic cell of 11.07 by 11.07 Å at 90° (1.22 nm²) that is 27.5 Å high. The cell's sides and the held atoms' places were set beforehand, with our DFT code, another plane-wave PAW code.", "dft": "Plane-wave PAW DFT in VASP 6.6.1, with a cutoff of 500 eV, a 2×2 mesh of k-points shifted from Γ by 0.5 and 0.5 of a step, Gaussian smearing of 0.01 eV and a dipole correction. Each gas is one molecule in a box, at the same cutoff. The PAW datasets are VASP's Ge_GW, Ge_d, H_GW, O_GW_new and Si, whose projectors are applied in real space on slabs. Of an element's two, the one with the d shell as valence is for its atoms in the bonds that the search named, those that leave, those bound to N, O or F before the step, and a gas's. Structures were converged on r²SCAN+rVV10's own forces, to 0.03 eV/Å unless a doubt says otherwise, by our optimiser, in which a learned potential only chooses the next point. Each energy is then a single point from a fresh start, with its total moment held at a whole number. Where a closed shell on a slab had orbitals that polarise easily, or a narrow gap, a start with opposed moments was tried too, and a triplet if that won, if the gap was narrow or, in r²SCAN+rVV10, if one atom had filled and empty levels close together. A molecule with a small gap was tried at other total moments. Other methods began from r²SCAN+rVV10's moments, and on a slab kept an open shell's total. The lowest state is given, and that search can miss a lower one. The values in HSE06-D3(BJ), rev-vdW-DF2 and RPBE are such single points on r²SCAN+rVV10's structures, and not those methods' own minima or saddles. RPBE has no dispersion term, so can put a state that dispersion binds, as it does a large adsorbed molecule, far too high. Short launches in RPBE start each run, seed its spins, and print the charges of r²SCAN+rVV10's orbitals, which they then hold still. Their energies and forces, of which VASP can warn, aren't used. HSE06's exact exchange is on VASP's coarser grid (PRECFOCK = Fast), which by an estimate puts about 1% of such cases off by 0.02 to 0.05 eV, or over 10% of a small value.", "search": "Paths were searched with the potential PET-MAD (PET-MAD-S 1.6, learned from r²SCAN without spin), with D3(BJ) added. From 2 choices of reacting atoms it relaxed 179 poses with the bonds half made, tried to climb from 28 of them to saddles, and drove the bonds from 16 other starts, and found 7 paths, repeats included. 4 of the lowest paths were then tried in DFT. The record gives one that runs downhill from the gas if there is one, and otherwise the lowest, preferring those without side reactions. Each saddle has a negative curvature in DFT, and was followed down on both sides. A lower path, or another reaction altogether, may exist. Any barrier between the gas and the path's start wasn't searched for in DFT. Beside those counts, a second search from 36 new starts, with another learned potential, offered DFT no further path. The lowest product was also sought by a second search, from new starts. Adsorbed forms were then sought again, by 236 relaxations on PET-MAD, this time also keeping those in which a proton passes to a base. DFT relaxed none of the new forms.", "clusters": "A value “on a cluster” is the slab's in HSE06-D3(BJ), plus the named method's less HSE06-D3(BJ)'s on H18Ge3O4Si3, which is cut from each structure around the reacting atoms, with H on its 11 cut bonds. A gas is its own cluster. Those runs are PySCF's, all-electron and scalar-relativistic (X2C), with density fitting and no counterpoise correction. The functionals are in x2c-TZVPPall with added diffuse functions, and the VV10 and rVV10 terms are evaluated on densities that were converged without them. Whatever the cluster leaves out, such as most of a molecule's binding by dispersion, stays the hybrid's. As a test of the cut, the change from r²SCAN+rVV10 to HSE06-D3(BJ) in the barrier differs by 0.06 eV between cluster and slab, or 3% of that value. In six steps of deposition, ωB97M-V's values on a cluster lay a mean 0.07 eV (6%) from its values on the whole slab in our DFT code, mostly binding more, and 0.19 eV (25%) for one adsorption.", "zero_point_terms": "They are harmonic, from the vibrations of 17 atoms at and around the reacting bonds, with all the others held. DFT's are from central differences of 0.03 Å, which soften the turning of an X–H, so that a free H₂'s or HF's reads up to about 200i cm⁻¹. "}, "known_errors": ["Where 17 saddles from the same search were set against experiments, mostly for small molecules on silicon and metals, r²SCAN+rVV10's energy from the gas was off by 0.38 eV on average (70% of their mean size), and too low in 16. Against seven measured activation energies of eliminations from silanes, halodisilanes and germanes in the gas, r²SCAN+rVV10 with zero-point terms was off by 0.18 eV on average (8%), and missed our mark on the changes between like reactions (0.28 eV off, or about 100% of their mean size). On those molecules ωB97M-V (7%) and CCSD(T) (5%) met our marks. The highest step of one atom's removal didn't predict the measured activation energies of eight whole etches of Si and SiO₂, and missed our mark. Three of those, all by halogens or their atoms, had a stage for which no path to a stable product was found, and the other five were off by 0.8 eV on average (about 80%). These checks, and any counts of repeated searches, are from calculations in our DFT code, another code. The quickest 26 of 28 steps that were searched afresh in both codes had the same sort of outcome, though in one a search found only a part of the path. Their r²SCAN+rVV10 barriers and other energies differed by a mean 0.018 eV (under 2%), and by at most 0.05 eV but for two reaction energies (0.13 and 0.28 eV), whose searches probably found different products. The other 2 weren't compared.", "In a random 44 steps with a whole barrier, a harder search from another seed moved that by a mean 0.04 eV (3%), and lowered no highest saddle by over 0.05 eV, but in two it found only a barrier 0.3 or 0.5 eV (5 or 48%) higher. Of eight with a partial or stray path, it lowered one by 1.05 eV (75% of those barriers' mean). Of 11 with no barrier, it gave a saddle in one. ", "Energies are electronic ones, extrapolated to no smearing, with no zero-point, thermal or entropy terms and no spin–orbit coupling. They hold for this slab and coverage, and the slab's size wasn't varied for this case.", "A lower adsorbed form may still lie nearby. ", "A surface that earlier steps prepared may not be in its lowest form. "], "doubts": ["The alloy is one random arrangement, with each layer half Ge and every dimer Si–Ge, whereas Ge gathers at a real face."], "reacting_bonds": {"mechanism_searched": "The reacting Ge atom gains OH, and the Si atom from which it parts gains H. The proton goes by way of a second H₂O, which takes it and gives up one of its own.", "site_and_mechanism": "by a relay", "bonds_to_form": ["Ge50–O85", "O88–H86", "Si47–H89"], "bonds_to_break": ["O85–H86", "O88–H89", "Ge50–Si47"]}, "outcome": "One saddle was found on the path.", "values": [{"quantity": "barrier", "definition": "The energy of the saddle less that of the adsorbed complex. The path itself starts 0.21 eV above the latter, and no barrier between those two was calculated.", "eV": {"r²SCAN+rVV10": 2.25, "HSE06-D3(BJ)": 2.34, "rev-vdW-DF2": 2.26, "RPBE": 2.5, "ωB97M-V on a cluster": 2.41}, "agreement": "The slab's 3 methods with dispersion span 0.09 eV, or 4% of r²SCAN+rVV10's value.", "zero_point_term_to_add_eV": {"r²SCAN+rVV10": -0.15}}, {"quantity": "saddle's energy from the gas", "definition": "The energy of the saddle less that of the reactants apart. It's negative where the saddle lies below the gas's level.", "eV": {"r²SCAN+rVV10": 1.13, "HSE06-D3(BJ)": 1.3, "rev-vdW-DF2": 1.2, "RPBE": 2.06, "ωB97M-V on a cluster": 1.4}, "agreement": "The slab's 3 methods with dispersion agree on the sign, and span 0.17 eV, or 15% of r²SCAN+rVV10's value. RPBE, without dispersion, has the same sign as r²SCAN+rVV10.", "zero_point_term_to_add_eV": {"r²SCAN+rVV10": 0.07}}, {"quantity": "reverse barrier", "definition": "The energy of the saddle less that of the path's end.", "eV": {"r²SCAN+rVV10": 1.61, "HSE06-D3(BJ)": 1.57, "rev-vdW-DF2": 1.51, "RPBE": 1.66, "ωB97M-V on a cluster": 1.83}, "agreement": "The slab's 3 methods with dispersion span 0.10 eV, or 6% of r²SCAN+rVV10's value.", "zero_point_term_to_add_eV": {"r²SCAN+rVV10": -0.04}}, {"quantity": "adsorption energy", "definition": "The energy of the adsorbed complex less that of the reactants apart. It's negative where the gas binds, before it reacts. Only places near the reacting sites were searched.", "eV": {"r²SCAN+rVV10": -1.12, "HSE06-D3(BJ)": -1.04, "rev-vdW-DF2": -1.06, "RPBE": -0.44, "ωB97M-V on a cluster": -1.01}, "agreement": "The slab's 3 methods with dispersion agree on the sign, and span 0.08 eV, or 7% of r²SCAN+rVV10's value. RPBE, without dispersion, has the same sign as r²SCAN+rVV10.", "zero_point_term_to_add_eV": {"r²SCAN+rVV10": 0.22}}, {"quantity": "reaction energy", "definition": "The energy of the products apart less that of the reactants apart. It's negative where the step releases energy. The surface after was relaxed from this path's end, and may not be in its lowest form.", "eV": {"r²SCAN+rVV10": 0.02, "HSE06-D3(BJ)": 0.17, "rev-vdW-DF2": 0.14, "RPBE": 0.55, "ωB97M-V on a cluster": -0.01}, "agreement": "The slab's 3 methods with dispersion agree on the sign, and span 0.15 eV.", "zero_point_term_to_add_eV": {"r²SCAN+rVV10": 0.01}}, {"quantity": "reaction energy to the lowest product found", "definition": "The same equation's energy, to the lowest product of a separate search over sites and conformers, which a learned potential proposed and DFT relaxed. No path to that product was calculated. This case's series take this value. Its route or site: by a relay. In it Si42 is bonded to H89, Si37, Si49 and Si34; Ge50 is bonded to O82, O85, O80 and Si47; O85 is bonded to H87 and Ge50; H89 is bonded to Si42.", "eV": {"r²SCAN+rVV10": -0.06, "HSE06-D3(BJ)": 0.09, "rev-vdW-DF2": 0.02, "RPBE": 0.39}, "agreement": "The slab's 3 methods with dispersion disagree on the sign, and span 0.15 eV. RPBE, without dispersion, has the opposite sign to r²SCAN+rVV10."}, {"quantity": "reaction energy before anything leaves", "definition": "The energy of the path's end less that of the reactants apart.", "eV": {"r²SCAN+rVV10": -0.48, "HSE06-D3(BJ)": -0.27, "rev-vdW-DF2": -0.31, "RPBE": 0.4, "ωB97M-V on a cluster": -0.43}, "agreement": "The slab's 3 methods with dispersion agree on the sign, and span 0.21 eV, or 44% of r²SCAN+rVV10's value. RPBE, without dispersion, has the opposite sign to r²SCAN+rVV10.", "zero_point_term_to_add_eV": {"r²SCAN+rVV10": 0.11}}, {"quantity": "desorption energy of what leaves", "definition": "The energy of the products apart less that of the path's end. It includes the surface's relaxation afterwards, and no barrier to it was searched for.", "eV": {"r²SCAN+rVV10": 0.5, "HSE06-D3(BJ)": 0.44, "rev-vdW-DF2": 0.45, "RPBE": 0.15, "ωB97M-V on a cluster": 0.43}, "agreement": "The slab's 3 methods with dispersion agree on the sign, and span 0.06 eV, or 12% of r²SCAN+rVV10's value. RPBE, without dispersion, has the same sign as r²SCAN+rVV10.", "zero_point_term_to_add_eV": {"r²SCAN+rVV10": -0.09}}], "rate_constants": {"about": "log₁₀ of rates in s⁻¹ over one saddle at one site, by harmonic transition-state theory. Each takes its method's energies, and r²SCAN+rVV10's quantum vibrations of the atoms that the zero-point terms cover, with those under 50 cm⁻¹ raised to that. The spread is that of the methods with dispersion. It isn't the whole error, since tunnelling, other paths, anharmonic motion and the other atoms' entropy are left out. None is given where a barrier is too low for the theory, or from a molecule that the method binds by under 3kT. They haven't been checked against measurements, and aren't rates of growth or etching.", "tables": [{"of": "From the adsorbed complex over the saddle. The molecule can desorb instead, so this doesn't rank gases by how readily they react.", "rates": [{"celsius": 25, "log10_per_second": {"r²SCAN+rVV10": -23.7, "HSE06-D3(BJ)": -25.3, "rev-vdW-DF2": -23.8, "RPBE": -27.9, "ωB97M-V on a cluster": -26.4}, "spread_in_decades": 2.7}, {"celsius": 250, "log10_per_second": {"r²SCAN+rVV10": -8.6, "HSE06-D3(BJ)": -9.5, "rev-vdW-DF2": -8.7, "RPBE": -11.0, "ωB97M-V on a cluster": -10.1}, "spread_in_decades": 1.5}, {"celsius": 600, "log10_per_second": {"r²SCAN+rVV10": -0.6, "HSE06-D3(BJ)": -1.1, "rev-vdW-DF2": -0.6, "RPBE": null, "ωB97M-V on a cluster": -1.5}, "spread_in_decades": 0.9}]}, {"of": "Backwards from the path's end over the saddle. The molecule can desorb instead, so this doesn't rank gases by how readily they react.", "rates": [{"celsius": 25, "log10_per_second": {"r²SCAN+rVV10": -14.9, "HSE06-D3(BJ)": -14.2, "rev-vdW-DF2": -13.2, "RPBE": null, "ωB97M-V on a cluster": -18.7}, "spread_in_decades": 5.5}, {"celsius": 250, "log10_per_second": {"r²SCAN+rVV10": -3.7, "HSE06-D3(BJ)": -3.3, "rev-vdW-DF2": -2.8, "RPBE": null, "ωB97M-V on a cluster": -5.9}, "spread_in_decades": 3.1}, {"celsius": 600, "log10_per_second": {"r²SCAN+rVV10": 2.2, "HSE06-D3(BJ)": 2.4, "rev-vdW-DF2": 2.8, "RPBE": null, "ωB97M-V on a cluster": 0.9}, "spread_in_decades": 1.9}]}]}, "states": {"about": "All of these are r²SCAN+rVV10's, unless a key names another method. An atom's number is its place in the cell, and a bonded neighbour is any atom within about 1.3 times the sum of the covalent radii, which at a saddle can be a mere contact. Energies count from the surface before the step, with any arriving gas far away. An imaginary wavenumber is from DFT's curvature along a direction that the optimiser's model gave, so its size is roughly a lower limit. Stiff vibrations are the harmonic ones above 1300 cm⁻¹, of the atoms around the reacting bonds alone. A slab's gap and edges are those of the whole thin slab at its k-points, surface states and underside included, so they aren't the material's own. Those points omit Γ, so they can overstate even the slab's gap, and serve only to compare states. Where a molecule has no bound empty level, its LUMO is a state of its box. The dipole is the whole cell's, and is positive where its positive end is on top. Bader's charges are left out where their basins were doubtful, and on a slab with covalent bonds between like atoms, where their signs can mislead. Hirshfeld's are on another scale, and are usually several times smaller. ", "in_order": [{"state": "the surface before the step", "is": "a minimum", "lengths_Å": {"Ge50–Si47": 2.4}, "stiff_vibrations_per_cm": [2164, 3709, 3771], "bonded_neighbours_Å": {"Si47": "Si55 2.35, Ge38 2.38, Ge50 2.40, Ge39 2.41", "Ge50": "O82 1.79, O80 1.81, Si47 2.40, Si42 2.41"}, "hirshfeld_charges_e": {"Si47": 0.0, "Ge50": 0.3}, "gap_eV": {"r²SCAN+rVV10": 1.69, "HSE06-D3(BJ)": 2.08}, "band_edges_from_the_vacuum_eV": {"r²SCAN+rVV10": {"highest_filled": -5.09, "lowest_empty": -3.4}, "HSE06-D3(BJ)": {"highest_filled": -5.33, "lowest_empty": -3.25}}, "dipole_e_Å": -0.04}, {"state": "the first arriving gas", "is": "a molecule of H₂O", "lengths_Å": {"O85–H86": 0.96}, "stiff_vibrations_per_cm": [1629, 3778, 3882], "bonded_neighbours_Å": {"O85": "H86 0.96, H87 0.96", "H86": "O85 0.96"}, "hirshfeld_charges_e": {"O85": -0.31, "H86": 0.15}, "homo_lumo_gap_eV": {"r²SCAN+rVV10": 7.19, "HSE06-D3(BJ)": 7.95}}, {"state": "the second arriving gas", "is": "a molecule of H₂O", "lengths_Å": {"O88–H89": 0.96}, "stiff_vibrations_per_cm": [1629, 3778, 3882], "bonded_neighbours_Å": {"O88": "H89 0.96, H90 0.96", "H89": "O88 0.96"}, "hirshfeld_charges_e": {"O88": -0.31, "H89": 0.15}, "homo_lumo_gap_eV": {"r²SCAN+rVV10": 7.19, "HSE06-D3(BJ)": 7.95}}, {"state": "the adsorbed complex", "is": "a minimum off the path, the lowest that was found with the gas whole, which may lie at another site", "energy_eV": -1.12, "lengths_Å": {"O88–H86": 1.75, "O85–H86": 0.99, "O88–H89": 0.96, "H90–O80": 1.75, "O85–H84": 1.75}, "bonded_neighbours_Å": {"O80": "H81 0.97, Ge50 1.84", "H84": "O82 0.99", "O85": "H87 0.96, H86 0.99", "H86": "O85 0.99", "O88": "H89 0.96, H90 0.98", "H89": "O88 0.96", "H90": "O88 0.98"}, "hirshfeld_charges_e": {"O80": -0.27, "H84": 0.09, "O85": -0.25, "H86": 0.11, "O88": -0.26, "H89": 0.14, "H90": 0.1}, "gap_eV": {"r²SCAN+rVV10": 1.7, "HSE06-D3(BJ)": 2.1}, "dipole_e_Å": 0.1}, {"state": "the path's start", "is": "a minimum", "energy_eV": -0.91, "lengths_Å": {"Ge50–O85": 3.44, "O88–H86": 1.87, "Si47–H89": 4.0, "O85–H86": 0.98, "O88–H89": 0.98, "Ge50–Si47": 2.4}}, {"state": "the saddle", "is": "a saddle", "energy_eV": 1.13, "lengths_Å": {"Ge50–O85": 1.85, "O88–H86": 1.06, "Si47–H89": 1.95, "O85–H86": 1.44, "O88–H89": 1.15, "Ge50–Si47": 3.69}, "angles_deg": {"H86–O85–Ge50": 103, "Si47–Ge50–O85": 64, "O85–H86–O88": 153, "H89–O88–H86": 92, "O88–H89–Si47": 159, "Ge50–Si47–H89": 53}, "imaginary_wavenumber_per_cm": 492, "bonded_neighbours_Å": {"Si47": "Si55 2.35, Ge38 2.38, Ge39 2.43", "Ge50": "O82 1.78, O80 1.79, O85 1.85, Si42 2.39", "O85": "H87 0.97, Ge50 1.85", "H86": "O88 1.06", "O88": "H90 0.98, H86 1.06, H89 1.15", "H89": "O88 1.15"}, "hirshfeld_charges_e": {"Si47": -0.08, "Ge50": 0.42, "O85": -0.24, "H86": 0.12, "O88": -0.14, "H89": 0.06}, "gap_eV": {"r²SCAN+rVV10": 1.55, "HSE06-D3(BJ)": 1.95}, "dipole_e_Å": 0.11}, {"state": "the path's end", "is": "a minimum", "energy_eV": -0.48, "lengths_Å": {"Ge50–O85": 1.81, "O88–H86": 0.97, "Si47–H89": 1.49, "O85–H86": 1.93, "O88–H89": 3.39, "Ge50–Si47": 3.76}, "stiff_vibrations_per_cm": [1611, 2140, 2176, 3462, 3570, 3682, 3785, 3832], "bonded_neighbours_Å": {"Si47": "H89 1.49, Si55 2.33, Ge38 2.36, Ge39 2.40", "Ge50": "O82 1.76, O80 1.80, O85 1.81, Si42 2.40", "O85": "H87 0.97, Ge50 1.81", "H86": "O88 0.97", "O88": "H90 0.96, H86 0.97", "H89": "Si47 1.49"}, "hirshfeld_charges_e": {"Si47": 0.06, "Ge50": 0.44, "O85": -0.27, "H86": 0.11, "O88": -0.26, "H89": -0.08}, "gap_eV": {"r²SCAN+rVV10": 1.79, "HSE06-D3(BJ)": 2.19}, "dipole_e_Å": -0.16}, {"state": "the surface after the step", "is": "a minimum", "lengths_Å": {"Ge50–O85": 1.79, "Si47–H89": 1.49, "Ge50–Si47": 3.67}, "stiff_vibrations_per_cm": [2163, 2178, 3694, 3779, 3781], "bonded_neighbours_Å": {"Si47": "H89 1.49, Si55 2.33, Ge38 2.36, Ge39 2.40", "Ge50": "O82 1.78, O85 1.79, O80 1.80, Si42 2.40", "O85": "H87 0.97, Ge50 1.79", "H89": "Si47 1.49"}, "hirshfeld_charges_e": {"Si47": 0.07, "Ge50": 0.43, "O85": -0.3, "H89": -0.08}, "gap_eV": {"r²SCAN+rVV10": 1.79, "HSE06-D3(BJ)": 2.18}, "band_edges_from_the_vacuum_eV": {"r²SCAN+rVV10": {"highest_filled": -5.0, "lowest_empty": -3.22}, "HSE06-D3(BJ)": {"highest_filled": -5.21, "lowest_empty": -3.03}}, "dipole_e_Å": 0.05}, {"state": "the leaving gas", "is": "a molecule of H₂O", "lengths_Å": {"O88–H86": 0.96}, "stiff_vibrations_per_cm": [1638, 3787, 3890], "bonded_neighbours_Å": {"H86": "O88 0.96", "O88": "H90 0.96, H86 0.96"}, "hirshfeld_charges_e": {"H86": 0.15, "O88": -0.31}, "homo_lumo_gap_eV": {"r²SCAN+rVV10": 7.19, "HSE06-D3(BJ)": 7.96}}]}, "structures": {"about": "Positions in Å of the reacting groups and the atoms that hold them, with the vacuum along +z. The minima and saddles are r²SCAN+rVV10's. The slab is periodic in its plane, so two bonded atoms may be printed a cell apart.", "the path's start": "Ge38 10.98 8.31 12.46; Ge39 8.34 11.11 12.65; Si42 6.93 6.81 13.80; Si47 9.78 9.72 13.98; Ge50 8.21 8.32 15.15; Si55 11.63 10.61 15.12; O80 6.95 9.44 15.82; O82 8.75 7.66 16.74; O85 8.75 11.47 16.42; H86 9.20 11.03 17.17; H87 7.94 10.94 16.32; O88 9.71 9.70 18.38; H89 9.45 8.90 17.89; H90 10.66 9.60 18.55", "the saddle": "Ge38 11.01 8.32 12.45; Ge39 8.39 10.99 12.70; Si42 6.81 6.82 13.86; Si47 9.71 9.49 14.07; Ge50 7.01 7.88 15.99; Si55 11.58 10.64 14.91; O80 5.34 8.07 16.61; O82 7.83 6.94 17.25; O85 7.42 9.61 16.47; H86 8.71 9.48 17.10; H87 6.65 9.94 16.97; O88 9.72 9.17 17.11; H89 9.74 9.03 15.97; H90 10.28 9.96 17.20", "the path's end": "Ge38 11.08 8.30 12.37; Ge39 8.32 11.04 12.64; Si42 6.83 6.84 13.90; Si47 9.83 9.64 13.87; Ge50 7.15 8.03 15.95; Si55 11.58 10.60 15.06; O80 5.45 8.25 16.52; O82 7.99 7.08 17.18; O85 7.68 9.76 16.11; H86 9.18 9.63 17.32; H87 6.96 10.22 16.56; O88 9.68 9.11 17.98; H89 9.20 8.56 14.68; H90 10.60 9.32 17.84"}, "run_times": ["relaxations with the learned potential PET-MAD and D3(BJ), 2 runs (81 to 84 atoms): 56 to 339 s each on 8 vCPUs (AMD EPYC).", "search for the lowest product with the learned potential PET-MAD and D3(BJ), 3 runs (84 to 90 atoms): 448 to 576 s each on 16 vCPUs (AMD EPYC).", "search for the step's paths with the learned potential PET-MAD and D3(BJ) (90 atoms): 4,851 s on 16 vCPUs (AMD EPYC).", "starts for a second search with the learned potential PET-MAD and D3(BJ) (90 atoms): 176 s on 8 vCPUs (Intel Xeon).", "searches for saddles and their ends with a learned potential, and not DFT (90 atoms): 123 s on one shared H100.", "first guesses at the step's saddles with the learned potential PET-MAD and D3(BJ) (87 atoms): 273 s on 16 vCPUs (AMD EPYC).", "relaxations with a learned potential, and not DFT (87 atoms): 48 s on one shared H100.", "checks of the proposed structures with the learned potential PET-MAD and D3(BJ) (87 atoms): 32 s on 8 vCPUs (Intel Xeon).", "search for adsorbed complexes with the learned potential PET-MAD and D3(BJ), 2 runs (90 atoms): 708 to 777 s each on 16 vCPUs (Intel Xeon).", "single points of a molecule or a capped cluster in HSE06-D3(BJ), ωB97M-V, r²SCAN+rVV10, in a triple-zeta basis, in PySCF, 5 runs (22 to 28 atoms): 142 to 249 s each on 16 vCPUs (AMD EPYC).", "single points of a molecule or a capped cluster in HSE06-D3(BJ), ωB97M-V, r²SCAN+rVV10, in a triple-zeta basis, in PySCF, 2 runs (3 atoms): 9 to 12 s each on 8 vCPUs (AMD EPYC)."]}